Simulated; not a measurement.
{"step": "AlH2(N(CH3)2)* → AlH2* + N(CH3)2*", "face": "D0₂₃-ZrAl₃(110)", "about": "Part of a network of reactions for the thermal atomic layer deposition of ZrAl3 on itself. The slab was cut from the crystal at rev-vdW-DF2's lattice (a = 4.007, c = 17.296 Å), and is 8.6 Å thick, with its lowest 57% of atoms held and Al outermost. In rev-vdW-DF2 it had the lowest surface energy of 26 endings of 5 low-index faces that aren't polar, each in its smallest cell, at chemical potentials midway between those of the film's equilibria with its two neighbouring solids. In rev-vdW-DF2's tests of this slab with Cl, CO and an adatom, a finer k-mesh than the energies' moved an energy of adsorption by up to 0.03 eV (1.9%), a wider cell (where the site was the same) by 0.01 eV (0.7%), and more held layers by 0.05 eV (3.6%), where the percentages are of those energies' mean size. The film is taken to be this form of the crystal, though it may grow in another, or be amorphous.", "method": "Plane-wave PAW DFT in our DFT code. rev-vdW-DF2 made the structures and vibrations, from starts that learned potentials proposed, and r²SCAN+rVV10, optB88-vdW and RPBE are single points on those structures. optB88-vdW is close kin to rev-vdW-DF2, so their agreement shows little, and RPBE has no dispersion, so it binds large fragments too weakly. A star marks what is adsorbed. Each fragment is alone in its cell on a clean face, where a film that grows is crowded and rough. Energies are electronic, with no zero-point energy unless they say so. The slab is Al66Zr18, with its lowest 48 atoms held, in a cell of 1.47 nm² by 25 Å, with a dipole correction. Its k-mesh is 2×2 shifted for structures and 3×3 shifted for energies, which are extrapolated from a Gaussian smearing of 0.2 eV. Each energy had a search for lower electronic states. rev-vdW-DF2's also tested for a magnet, and the other methods have spin only where it found one. Wavenumbers are with the slab held still, so by the reduced mass the stretch of a bond to one of its atoms is too low, by up to about half where that atom is much the lighter. Reactants and products are each at their lowest found, and apart, from runs that aren't among those timed here. Free molecules and solids were relaxed in rev-vdW-DF2 too, in cells and meshes of their own, and each method has one cutoff for them and the slab. Atoms count as bonded within 1.22 times the sum of their covalent radii plus 0.1 Å, and hollows of different stacking aren't told apart.", "search": "The learned potential PET-MAD began 18 scans and 40 guesses with the bonds half made, and refined the lowest, which it also tried at 24 other places. Another learned potential climbed from 32 copies of the lowest tops. DFT tried 3 of the lowest paths, and a lower one may exist. Moves between sites and conformers are taken to be faster than the step. One calculator jumped between all these structures, which is the likely cause of any warning on its trajectory's energy.", "known_errors": ["Against 15 barriers of small molecules on Ru, Rh, Ir and NiAl, derived from measurements (three are those of functionals that match molecular beams, one of them RPBE), the mean absolute error was 0.41 eV (46% of the mean size) in rev-vdW-DF2, 0.50 (55%) in r²SCAN+rVV10, 0.35 (39%) in optB88-vdW and 0.16 (18%) in RPBE. On average rev-vdW-DF2 put the 7 from the gas 0.56 eV (77%) too low, the 5 splittings on the surface 0.29 eV (31%) too low and the 3 recombinations 0.28 eV (22%) too high. In rev-vdW-DF2, 29 differences between them of over 0.2 eV (0.87 on average) were 58% off, and 86% had the right sign. So rev-vdW-DF2 missed our pass mark (0.2 eV and 25%, with differences under 50% off and 85% right in sign). RPBE met it. Trends between faces are barely tested. No measured case had a halogen, a precursor or a large ligand, or was on Mo or a silicide.", "In all 26 whole reactions that were checked against tabulated enthalpies (of metal halides, carbonyls and RuO₄), all four methods put the way from the gaseous precursor to the film too far uphill, by a mean 1.6 to 1.9 eV a molecule (47% to 57% of the mean size). Their spread doesn't show this error, and how it's shared among the steps is unknown.", "A random 162 steps were searched again on PET-MAD alone, about three times as hard and from another seed. In rev-vdW-DF2 its top was over 0.1 eV lower (about 14% of a typical barrier) in 24, and that much higher in 11. Only 10 of the lower ones were converged saddles that lead to the products, and those were at most 0.5 eV lower.", "As a test of the program alone, VASP made r²SCAN+rVV10 single points on the same structures for 1099 steps of smaller fragments without spin. Its barriers differed from our DFT code's by a mean 0.004 eV (0.6% of their mean size), and by at most 0.03."], "outcome": "The top is a saddle that was converged on DFT's forces, with a negative curvature along its mode. DFT relaxations from its two sides gave the structures before and after it. Those could stop at 0.05 eV/Å, so either may be a shelf and no true minimum.", "top_above_the_reactants_eV": {"rev-vdW-DF2": 0.79, "r²SCAN+rVV10": 0.86, "optB88-vdW": 0.8, "RPBE": 0.7, "range": "0.16 eV, 20% of their mean size (0.07 eV without RPBE)"}, "top_above_the_free_molecule_eV": {"rev-vdW-DF2": -1.72, "r²SCAN+rVV10": -1.91, "optB88-vdW": -1.67, "RPBE": -0.95, "range": "0.96 eV, 61% of their mean size (0.24 eV without RPBE)", "signs": "agree"}, "reaction_energy_eV": {"rev-vdW-DF2": 0.05, "r²SCAN+rVV10": 0.05, "optB88-vdW": 0.09, "RPBE": -0.01, "range": "0.10 eV, of values near zero (0.04 eV without RPBE)", "signs": "too near zero to tell"}, "rates": {"about": "By transition-state theory, at kT/h over the highest in free energy of the top and the two sides, with no tunnelling, diffusion or count of equivalent paths. Where two fragments meet, a constant is per site, and is to be multiplied by both coverages. The adsorbate's atoms vibrate harmonically on a rigid slab, with imaginary modes and those under 50 cm⁻¹ raised to that, which understates the entropy of what is loosely bound.", "°C": [200, 300, 400], "forward": {"rev-vdW-DF2_zero_point_change_to_the_top_eV": -0.04, "rev-vdW-DF2_prefactor_over_the_top_at_300_°C_per_s": "1.8e+13", "log10_rate_constant_per_s": {"rev-vdW-DF2": [5.3, 6.7, 7.7], "r²SCAN+rVV10": [4.5, 6.1, 7.2], "optB88-vdW": [5.1, 6.6, 7.6], "RPBE": [6.2, 7.5, 8.4], "range": [1.7, 1.4, 1.2], "range_without_RPBE": [0.8, 0.6, 0.5]}}, "backward": {"rev-vdW-DF2_zero_point_change_to_the_top_eV": -0.02, "rev-vdW-DF2_prefactor_over_the_top_at_300_°C_per_s": "9.2e+12", "log10_rate_constant_per_s": {"rev-vdW-DF2": [5.3, 6.6, 7.6], "r²SCAN+rVV10": [4.6, 6.1, 7.1], "optB88-vdW": [5.5, 6.9, 7.8], "RPBE": [5.6, 6.9, 7.8], "range": [1.0, 0.8, 0.7], "range_without_RPBE": [0.9, 0.8, 0.7]}}, "from_the_gas": {"about": "Of an ideal gas that is trapped at every collision, and then either leaves or takes this step, on 15 sites a nm².", "collisions_per_site_and_s_at_10_Pa": [9400.0, 8600.0, 7900.0], "log10_chance_per_collision": {"rev-vdW-DF2": [0.0, 0.0, 0.0], "r²SCAN+rVV10": [0.0, 0.0, 0.0], "optB88-vdW": [0.0, 0.0, 0.0], "RPBE": [0.0, 0.0, 0.0], "range": [0.0, 0.0, 0.0], "range_without_RPBE": [0.0, 0.0, 0.0]}}}, "in_rev-vdW-DF2": {"apart": {"AlH2(N(CH3)2)*": "Al to 3 Al and 1 Zr; N to 1 Al; H to 1 Al", "AlH2*": "Al to 3 Al and 1 Zr; H to 1 Al", "N(CH3)2*": "N to 2 Al"}, "along_the_path": {"before": {"eV_against_the_top_on_the_structures_mesh": -0.74, "parting_Al1–N6_Å": 1.99, "bonded": "Al to 2 Al and 1 Zr; N to 1 Al; H to 1 Al"}, "top": {"eV_against_the_top_on_the_structures_mesh": 0.0, "parting_Al1–N6_Å": 2.99, "bonded": "Al to 3 Al and 1 Zr; N to 1 Al; H to 1 Al"}, "after": {"eV_against_the_top_on_the_structures_mesh": -0.74, "parting_Al1–N6_Å": 3.94, "bonded": "Al to 3 Al and 1 Zr; N to 2 Al; H to 1 Al"}}, "at_the_top": {"bonds_to_the_slab_Å": {"Al1–Al(s)": [2.64, 2.84, 3.1], "Al1–Zr(s)": [2.78], "N6–Al(s)": [1.88], "H12–Al(s)": [1.73]}, "own_bonds_Å": {"C2–N6": 1.46, "N6–C7": 1.46, "Al1–H11": 1.6, "Al1–H12": 1.83}, "bader_charge_e": -1.35, "bader_charges_e": {"Al1": 0.96, "C2": 0.33, "N6": -1.38, "C7": 0.32}, "work_function_eV": {"clean": 4.21, "with_it": 4.11}, "d_band_centre_of_the_bonded_atoms_when_clean_eV": 1.24, "largest_move_of_a_slab_atom_Å": 0.16, "wavenumbers_cm-1": "152i 70 91 117 154 184 223 234 258 274 278 417 460 483 530 929 1008 1035 1068 1113 1131 1222 1352 1388 1409 1412 1426 1438 1458 1829 2861 2873 2905 2913 2969 2987", "structure_Å": "Al1 0.00 0.00 1.29; C2 3.64 -0.52 2.76; H3 4.58 -0.05 3.12; H4 3.89 -1.45 2.24; H5 3.03 -0.77 3.65; N6 2.91 0.38 1.87; C7 2.57 1.63 2.54; H8 3.48 2.17 2.86; H9 1.96 1.45 3.44; H10 2.01 2.30 1.86; H11 -0.36 0.53 2.75; H12 0.29 -1.76 1.71; Zr(s) 0.11 0.31 -1.47; Al(s) 2.57 -0.17 0.10; Al(s) 0.64 -2.27 0.10; Al(s) -2.51 0.86 -0.31"}}, "notes": ["No barrier was sought between the gas and its adsorbed state."], "run_times": ["a search for a fragment's poses with the learned potential PET-MAD (96 atoms): 622 s on 16 vCPUs (AMD EPYC).", "a search for a step's saddles with the learned potential PET-MAD (96 atoms): 1,308 s on 16 vCPUs (AMD EPYC).", "rev-vdW-DF2 search for a saddle and its ends in our DFT code, with the learned potential PET-MAD choosing the steps, 2 runs (96 atoms): 322 to 447 s each on 16 vCPUs (AMD EPYC).", "rev-vdW-DF2 relaxation of a slab in our DFT code (84 atoms): 34 s on 16 vCPUs (Intel Xeon).", "rev-vdW-DF2 single point on a slab in our DFT code, with a search for lower electronic states, 3 runs (84 to 96 atoms): 63 to 296 s each on 16 vCPUs (AMD EPYC, Intel Xeon).", "r²SCAN+rVV10 single point on a slab in our DFT code, with a search for lower electronic states, 2 runs (84 to 96 atoms): 99 to 121 s each on 16 vCPUs (AMD EPYC).", "optB88-vdW single point on a slab in our DFT code, with a search for lower electronic states, 2 runs (84 to 96 atoms): 56 to 57 s each on 16 vCPUs (AMD EPYC).", "RPBE single point on a slab in our DFT code, with a search for lower electronic states, 2 runs (84 to 96 atoms): 31 to 40 s each on 16 vCPUs (AMD EPYC, Intel Xeon).", "searches for saddles and their ends with a learned potential, and not DFT (96 atoms): 46 s on one shared H100.", "rev-vdW-DF2 force constants of an adsorbate by finite differences in our DFT code, 2 runs (96 atoms): 684 to 705 s each on 16 vCPUs (AMD EPYC, Intel Xeon)."]}